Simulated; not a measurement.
{"formula": "CaBi2FeO6", "space_group": "R3", "property": "dielectric response", "method": {"name": "r²SCAN+U (U = 2.5 eV on Fe) finite displacements for the vibrations and the Born charges, by forces and Berry phases, and HSE06 perturbation theory for the electronic permittivity, at 0 K, in its magnetic order and averaged over that order's domains", "program": "dft", "known_error": "In our tests of this method on magnetic insulators in which HSE06 gave a value, most of them with a U, the electronic permittivity was typically 5% from the measured one (12 crystals, whose mean errors reached 10%), and the static one typically 7% (15, many measured at room temperature, whose mean errors reached 21%)."}, "notes": ["Perturbation theory here doesn't take r²SCAN with spin, so the electronic permittivity is HSE06's, on the same structure.", "r²SCAN can greatly overstate the polar distortion of a salt of Pb or Bi, and the frequencies and the static permittivity may then be well off.", "The indices and the reflectance, at normal incidence, hold well below the gap and above the vibrations, and the polarisability is by Clausius and Mossotti's relation. A single permittivity is a mean over directions, and the single index and the reflectance follow from the mean electronic permittivity. The principal indices are listed lowest first, and the birefringence is their spread.", "Tensors have x along a and y in the plane of a and b, and a Born tensor is that of the atom at its site's listed position, with a row for each direction of the field. An element's sites are numbered in the structure's order.", "The listed frequencies are harmonic, at Γ and transverse, with each degenerate set given once. Stability away from Γ wasn't calculated.", "The static permittivity is for a cell that keeps its shape, so it leaves out any part from a piezoelectric strain.", "The values leave out spin–orbit coupling.", "The remaining notes are on the crystal's structure and ground state.", "In our tests on oxides, the gap in r²SCAN with a U missed measured ones by 0.5 eV on average, and was about as often too wide as too narrow.", "r²SCAN+U can choose the wrong magnetic order, or give one to a crystal that really has none."], "caution": "Some of these results are doubtful; see the notes after them.", "structure": {"cell": {"a": 5.705, "c": 14.841}, "sites": [["Ca", "3a", 0, 0, 0], ["Bi", "3a", 0, 0, 0.2153], ["Bi", "3a", 0, 0, 0.7224], ["Fe", "3a", 0, 0, 0.5083], ["O", "9b", 0.0001, 0.7266, 0.6071], ["O", "9b", 0.0075, 0.4047, 0.7811]], "relaxed_in": "r²SCAN+U (U = 2.5 eV on Fe)", "starting_structure": "a calculated one from the Alexandria database"}, "values": {"static_permittivity": 32.3, "electronic_permittivity": 6.52, "ionic_permittivity": 25.8, "refractive_index": 2.55, "principal_refractive_indices": [2.428, 2.613, 2.613], "birefringence": 0.185, "reflectance_below_the_gap": 0.191, "electronic_polarisability_Å3_per_formula_unit": 21.6, "static_permittivity_tensor": [[34.6, 0, 0], [0, 34.6, 0], [0, 0, 27.8]], "electronic_permittivity_tensor": [[6.83, 0, 0], [0, 6.83, 0], [0, 0, 5.9]], "born_charges_e": [{"site": "Ca", "mean": 2.57, "tensor": [[2.57, -0.22, 0], [0.22, 2.57, 0], [0, 0, 2.57]]}, {"site": "Bi1", "mean": 4.9, "tensor": [[5.17, -0.88, 0], [0.88, 5.17, 0], [0, 0, 4.37]]}, {"site": "Bi2", "mean": 4.93, "tensor": [[4.88, 0.81, 0], [-0.81, 4.88, 0], [0, 0, 5.01]]}, {"site": "Fe", "mean": 3.57, "tensor": [[3.92, 0.64, 0], [-0.64, 3.92, 0], [0, 0, 2.86]]}, {"site": "O1", "mean": -2.63, "tensor": [[-2.1, 0.25, -0.25], [0.43, -3.22, -0.93], [-0.31, -0.76, -2.58]]}, {"site": "O2", "mean": -2.69, "tensor": [[-2.94, -0.14, 0.44], [-0.09, -2.77, -0.67], [0.66, -1.12, -2.36]]}], "infrared_active_frequencies_cm-1": [95, 111, 162, 182, 224, 232, 247, 251, 273, 283, 295, 324, 370, 408, 434, 458, 494, 558], "permittivity_that_each_adds": [6.76, 0.38, 2.75, 3.55, 2.51, 0.21, 1.44, 0.01, 0.03, 4.9, 0.53, 1.52, 0.72, 0.31, 0.06, 0.11, 0.01, 0.01], "other_optical_frequencies_cm-1": [], "highest_polar_longitudinal_frequency_cm-1": 565}, "ground_state": {"method": "r²SCAN+U", "program": "dft", "energy_above_hull_meV_per_atom": 86, "magnetic_order": "antiferromagnetic", "kind_of_order_is_decided_in_this_method": false}, "notes_on_the_results": {"notes": ["Of the 25.8 that the ions add to the mean permittivity, 6.76 comes from the vibration at 95 cm⁻¹ (kinetic energy 82% Bi), 4.90 from that at 283 cm⁻¹ (63% O, 24% Fe and 11% Ca) and 3.55 from that at 182 cm⁻¹ (42% Bi, 25% O, 17% Fe and 17% Ca). The polar vibrations' mean frequency, weighted by what each adds and taken over inverse squares, is 149 cm⁻¹.", "The lowest optical vibration's kinetic energy is 82% Bi, and the highest one's 99% O.", "Where the gap without exact exchange is narrow or closed, as it is here, HSE06's electronic permittivity can be far off.", "A comparison in PBEsol, with a U of 3.5 eV on Fe, on the crystal relaxed again, gave no result. In PBEsol+U the least direct gap is only 0.16 eV, under our limit of 0.3 eV, below which the response to a field may not be converged. That relaxation, and any run in PBEsol with phonons or Berry phases, count in this record's times, but not in its values.", "The remaining notes are on the crystal's structure and ground state.", "The magnetic order is undecided, since the states that were compared may fill their orbitals differently.", "In its magnetic order, a distortion strains the crystal by up to 0.4% and shifts atoms by up to 0.03 Å, which is averaged out in the structure that is given."]}, "run_times": {"this_property": ["r²SCAN+U finite-difference Γ-point phonons with their ground state (20 atoms, 168 k-points, spin-polarised): 34 min on 16 vCPUs (AMD EPYC).", "r²SCAN+U single point with Berry-phase polarisation, 61 runs (20 atoms, 196 k-points, spin-polarised): 36 to 84 s each on 16 vCPUs (AMD EPYC), summing to 60 min.", "HSE06 single point (20 atoms, 32 k-points, spin-polarised): 8.0 min on 16 vCPUs (AMD EPYC).", "HSE06 DFPT permittivity and Born charges with their ground state (20 atoms, 32 k-points, further k-points of its own for the field's response, spin-polarised): 8.3 min on 32 vCPUs (AMD EPYC).", "PBEsol+U single point, 4 runs (20 atoms, spin-polarised): from 16 s (24 k-points, light settings) to 22 s (32 k-points) on 4 vCPUs (AMD EPYC), summing to 77 s.", "PBEsol+U single point, 2 runs (20 atoms, spin-polarised): 29 s (192 k-points) and 36 s (168 k-points) on 16 vCPUs (AMD EPYC).", "PBEsol+U search for the lowest filling of the orbitals, 2 runs (20 atoms, 12 k-points, spin-polarised, light settings): 18 to 29 s each on 4 vCPUs (AMD EPYC).", "PBEsol+U relaxation (20 atoms, 75 k-points, spin-polarised, 6 steps): 26 s on 16 vCPUs (AMD EPYC).", "PBEsol+U single point with band energies, 3 runs (20 atoms, 168 k-points, spin-polarised): from 36 s (bands at 15 k-points) to 91 s (bands at 276 k-points) on 16 vCPUs (AMD EPYC), summing to 2.9 min.", "Together these used 33 vCPU-hours."]}}